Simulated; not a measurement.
{"formula": "Y3NbFe8", "space_group": "R3m", "property": "magnetic ground state among collinear orders", "method": {"name": "r²SCAN", "program": "dft", "known_error": "On metals of V to Ni other than oxides and halides in our tests, it told rightly whether a magnet has a net moment or is an antiferromagnet in 82 of 96, made strong magnets' net moments 14% too large on average, and gave moments to 13 of 22 that have no magnetic order. Its competing phases and elements may have used any of our builds. Put on one zero, their energies agreed within 0.13 meV per atom in nine of ten, but about one magnetic run in fifty ended in another state."}, "notes": ["The moments are spins alone, and a site's is that within a sphere whose radius is about 0.4 of its atom's shortest bond.", "A label such as Y1 counts that element's sites, in the structure's order.", "The polarisation is averaged over about 0.1 eV.", "Moments that are too large can reverse the polarisation's sign, as they do in iron.", "r²SCAN puts the magnetic metals Cr, Fe and Co too low in energy beside many of their compounds, so one that has been made can seem unstable, most of all where that element is among its competing phases.", "In our tests r²SCAN made most magnetic metals' net moments too large, a few by over half. A weak moment can be several times too large, and even a large one may not be real."], "caution": "Some of these results are doubtful; see the notes after them.", "values": {"magnetic_order": "ferrimagnetic", "kind_of_order_is_decided_in_this_method": true, "net_moment_μB_per_formula_unit": 14.13, "magnetisation_T": 0.87, "site_moments_μB": {"Y1": -0.43, "Y2": -0.54, "Y3": -0.52, "Nb": -1.45, "Fe1": 2.56, "Fe2": 2.58, "Fe3": 2.58, "Fe4": 2.56}, "spin_polarisation_at_fermi_level_percent": 7, "list_of_orders": [{"order": "the ground state's order (spins opposed in none of the Fe1–Fe3 pairs at 2.52 Å, none of the Fe1–Fe4 pairs at 2.52 Å, none of the Fe2–Fe3 pairs at 2.60 Å, none of the Fe2–Fe4 pairs at 2.61 Å and all of the Fe4–Nb pairs at 2.93 Å)", "energy_meV_per_magnetic_atom": 0}, {"order": "spins opposed in none of the Fe1–Fe3 pairs at 2.52 Å, all of the Fe1–Fe4 pairs at 2.52 Å, none of the Fe2–Fe3 pairs at 2.60 Å, none of the Fe2–Fe4 pairs at 2.61 Å and none of the Fe4–Nb pairs at 2.93 Å (0.5 μB on Nb)", "energy_meV_per_magnetic_atom": 58}, {"order": "spins opposed in none of the Fe1–Fe3 pairs at 2.52 Å, all of the Fe1–Fe4 pairs at 2.52 Å, none of the Fe2–Fe3 pairs at 2.60 Å, none of the Fe2–Fe4 pairs at 2.61 Å and none of the Fe4–Nb pairs at 2.93 Å (0.6 μB on Nb)", "energy_meV_per_magnetic_atom": 58}, {"order": "spins opposed in all of the Fe1–Fe3 pairs at 2.52 Å, none of the Fe1–Fe4 pairs at 2.52 Å, none of the Fe2–Fe3 pairs at 2.60 Å and none of the Fe2–Fe4 pairs at 2.61 Å (no moment on Nb)", "energy_meV_per_magnetic_atom": 65}]}, "structure": {"cell": {"a": 5.126, "c": 25.099}, "sites": [["Y", "3a", 0, 0, 0], ["Y", "3a", 0, 0, 0.1258], ["Y", "3a", 0, 0, 0.5021], ["Nb", "3a", 0, 0, 0.6264], ["Fe", "3a", 0, 0, 0.313], ["Fe", "3a", 0, 0, 0.8133], ["Fe", "9b", 0.166, 0.834, 0.8987], ["Fe", "9b", 0.1679, 0.8321, 0.3941]], "relaxed_in": "r²SCAN", "starting_structure": "a calculated one from the Alexandria database"}, "ground_state": {"method": "r²SCAN", "program": "dft", "energy_above_hull_meV_per_atom": 51}, "notes_on_the_results": {"notes": ["By their coarse meshes of k-points, the list's energies can be several meV off.", "Spins are parallel out to 2.61 Å, and opposed in all of the Fe4–Nb pairs at 2.93 Å and in all of the Fe3–Nb pairs at 2.99 Å.", "This is the lowest state found from 62 collinear starts. The list's distances and energies, per Nb or Fe atom, are from rougher runs with fewer k-points, on the structure relaxed from parallel spins. Some spins of a parallel start turned over by themselves, so there is no relaxed parallel state to compare with. The list leaves out further states, from +73 up."]}}